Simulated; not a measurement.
{"formula": "Ba2TaN3", "space_group": "Cmce", "property": "dielectric response", "method": {"name": "r²SCAN perturbation theory, at 0 K", "program": "dft", "known_error": "In our tests against measurements, in r²SCAN, electronic permittivities over 5, in transition metals' compounds, were typically 16% too high (12 crystals)."}, "notes": ["The indices and the reflectance, at normal incidence, hold well below the gap and above the vibrations, and the polarisability is by Clausius and Mossotti's relation. A single permittivity is a mean over directions, and the single index and the reflectance follow from the mean electronic permittivity. The principal indices are listed lowest first, and the birefringence is their spread.", "Tensors have x along a and y in the plane of a and b, and a Born tensor is that of the atom at its site's listed position, with a row for each direction of the field. An element's sites are numbered in the structure's order.", "The listed frequencies are harmonic, at Γ and transverse, with each degenerate set given once, and a negative one is imaginary. Stability away from Γ wasn't calculated.", "The values leave out spin–orbit coupling.", "The remaining notes are on the crystal's structure and ground state.", "One of its competing phases is an azide, and r²SCAN makes azides too stable beside N₂. So an azide can seem stable though the real one would release energy by giving off N₂.", "The gap in r²SCAN is typically 20 to 30% too narrow, by our tests."], "structure": {"cell": {"a": 6.17, "b": 11.915, "c": 13.298}, "sites": [["Ba", "8f", 0, 0.0541, 0.1401], ["Ba", "8f", 0, 0.1346, 0.5777], ["Ta", "8f", 0, 0.2474, 0.3351], ["N", "8e", 0.25, 0.2846, 0.25], ["N", "8f", 0, 0.0909, 0.3701], ["N", "8f", 0, 0.1579, 0.9514]], "relaxed_in": "r²SCAN", "starting_structure": "a guess, made by putting other elements into another crystal's structure, and relaxing or resizing it with learned potentials"}, "values": {"static_permittivity": null, "electronic_permittivity": 5.73, "ionic_permittivity": null, "refractive_index": 2.39, "principal_refractive_indices": [2.369, 2.378, 2.437], "birefringence": 0.069, "reflectance_below_the_gap": 0.169, "electronic_polarisability_Å3_per_formula_unit": 17.9, "static_permittivity_tensor": null, "electronic_permittivity_tensor": [[5.61, 0, 0], [0, 5.65, 0], [0, 0, 5.94]], "born_charges_e": [{"site": "Ba1", "mean": 2.8, "tensor": [[2.53, 0, 0], [0, 2.99, 0.2], [0, -0.02, 2.89]]}, {"site": "Ba2", "mean": 2.54, "tensor": [[2.23, 0, 0], [0, 2.59, -0.27], [0, -0.16, 2.81]]}, {"site": "Ta", "mean": 3.48, "tensor": [[3.78, 0, 0], [0, 3.06, 0.46], [0, -0.14, 3.59]]}, {"site": "N1", "mean": -2.89, "tensor": [[-4.4, 0, 1.97], [0, -1.23, 0], [1.76, 0, -3.05]]}, {"site": "N2", "mean": -2.87, "tensor": [[-2.04, 0, 0], [0, -4.19, 0.62], [0, 0.75, -2.38]]}, {"site": "N3", "mean": -3.06, "tensor": [[-2.11, 0, 0], [0, -3.21, 1.14], [0, 1.18, -3.87]]}], "infrared_active_frequencies_cm-1": [27, 53, 74, 77, 77, 86, 110, 114, 119, 134, 142, 142, 185, 233, 234, 268, 281, 312, 347, 395, 403, 662, 676, 684, 769, 799, 967], "permittivity_that_each_adds": null, "other_optical_frequencies_cm-1": [-71, -52, 28, 38, 48, 52, 55, 59, 70, 94, 97, 98, 101, 109, 111, 114, 116, 136, 139, 151, 170, 174, 179, 203, 206, 236, 258, 284, 302, 307, 336, 360, 370, 371, 376, 387, 647, 664, 747, 769, 789, 975], "highest_polar_longitudinal_frequency_cm-1": 975}, "ground_state": {"method": "r²SCAN", "program": "dft", "energy_above_hull_meV_per_atom": 0, "magnetic_order": "none"}, "notes_on_the_results": {"notes": ["The static permittivity is too unsure to count as a result. A vibration at Γ is imaginary, at 71i cm⁻¹, so in r²SCAN the crystal would distort, unless zero-point motion or heat holds it. The ions' response holds only at a minimum. Moving the atoms along the vibration at 71i cm⁻¹ would lower the space group to C2/c. As calculated, the static permittivity would be 158 along a, 16.2 along b and 18.8 along c, with a mean of 64.4.", "The lowest optical vibration's kinetic energy is 75% N and 16% Ta, and the highest one's 99% N.", "By site, the lowest vibration's kinetic energy is 46% N2, 24% N1 and 16% Ta.", "The structure's symmetry forbids piezoelectricity."]}, "run_times": {"this_property": ["r²SCAN DFPT Γ-point phonons, permittivity and Born charges with their ground state (24 atoms, 30 k-points, further k-points of its own for the field's response): 2.6 min on 16 vCPUs (Intel Xeon)."]}}